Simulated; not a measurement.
{"formula": "Ca3Ga3TaSi2O14", "space_group": "P321", "property": "vacancy", "of": {"defect": "Ga vacancy", "charge": 0}, "method": {"name": "r²SCAN supercell, relaxed in a fixed cell", "program": "dft", "known_error": "In 25 pure metals the vacancy's energy was 0.3 eV from the measured one on average and up to 1.1 eV off, and five vacancies other than O's in compounds with a gap were 0.2 to 1.1 eV too low; no alloy or metallic compound was checked, and of magnetic compounds only two oxides, whose O vacancies were 0.3 and 0.9 eV too high."}, "notes": ["It is in a supercell of 138 atoms that repeats every 10.0 Å.", "In the compound the chemical potential of Ga is at most its element's, and wherever it is lower, the vacancy costs less by as much.", "Only the neutral defect was calculated, though in a crystal with a gap a charged one may cost less.", "The values leave out spin–orbit coupling.", "The remaining notes are on the crystal's structure and ground state.", "In a wide-gap oxide of Ti, V, Nb, Ta, Mo or W, the gap in r²SCAN is typically 0 to 15% below the measured edge of absorption, by our tests."], "caution": "Some of these results are doubtful; see the notes after them.", "values": {"formation_energy_with_its_atom_put_in_its_element_eV": 9.69, "the_same_with_no_atom_moved_eV": 11.0, "element_as": "α-Ga (space group Cmce)", "change_of_net_moment_muB": 1.0}, "structure": {"cell": {"a": 8.105, "c": 4.978}, "sites": [["Ca", "3e", 0.4235, 0, 0], ["Ga", "3f", 0.7448, 0, 0.5], ["Ta", "1a", 0, 0, 0], ["Si", "2d", "1/3", "2/3", 0.5511], ["O", "2d", "1/3", "2/3", 0.2304], ["O", "6g", 0.0846, 0.2252, 0.2361], ["O", "6g", 0.1554, 0.679, 0.6903]], "relaxed_in": "r²SCAN", "starting_structure": "a measured one from the Crystallography Open Database"}, "ground_state": {"method": "r²SCAN", "program": "dft", "energy_above_hull_meV_per_atom": 4, "magnetic_order": "none"}, "notes_on_the_results": {"notes": ["Relaxing moves the nearest atoms: 4 O by between 0.47 Å inwards and 0.23 Å outwards. That counts only the distance from the site, and the whole move is up to 1.15 Å. The distances that shorten by 0.4 Å or more, to under 3.6 Å, are 1 O–O from 3.00 to 1.33 Å, 1 Ca–Si from 3.66 to 2.92 Å, 1 Ca–O from 3.75 to 2.49 Å, 1 Ca–O from 3.88 to 2.51 Å, 1 Ga–O from 2.76 to 2.22 Å, 1 Ca–O from 4.20 to 3.41 Å and 11 more, which may include new bonds. One further Ca atom moves by 0.9 Å.", "The crystal's gap in r²SCAN is 4.76 eV, and the vacancy leaves 2.0 electrons in it, about 0.5 eV above the valence band, and 1.0 empty states in it, about 1.5 eV above the valence band. Further filled levels lie up to about 0.2 eV above the valence band.", "Many real oxides, nitrides and halides trap a hole on one or two anions beside a cation's vacancy, and a functional without exact exchange tends to spread it. So such a vacancy's empty levels may lie much deeper in the gap, and nothing here shows that it is a shallow acceptor.", "A learned potential (PET-OMat) gave DFT its first guess. It also pushed the atoms around this vacancy to look for other minima, and the lowest that it reached in that way led DFT to the same energy as another starting structure. Six further starting structures for DFT had a new bond between two of the vacancy's anions, or one anion moved into the empty site. One of the first kind gave the lowest form. Also relaxed: the same site from a starting structure with bonded anions, 0.11 eV higher (its largest move is O's 1.46 Å, its shortest new contact is O–O at 1.35 Å and its highest filled level lies about 0.8 eV above the valence band); the same site from a starting structure with an anion in the empty site, 0.25 eV higher (its largest move is O's 2.29 Å, its shortest new contact is O–O at 1.34 Å and its highest filled level lies about 0.8 eV above the valence band); the same site from its first guess, 0.39 eV higher (its largest move is O's 0.78 Å, its shortest new contact is O–O at 1.48 Å and its highest filled level lies about 0.3 eV above the valence band); the same site from a starting structure with bonded anions, 0.50 eV higher."]}, "run_times": {"this_property": ["The learned potential PET-OMat, relaxations of a supercell with a vacancy (137 atoms, 1 defect position): 4.5 min on 16 vCPUs (AMD EPYC).", "r²SCAN relaxation in a fixed cell, 19 runs (2×2×2 k-mesh): from 97 s (137 atoms, 9 steps) to 6.8 min (137 atoms, spin-polarised, 13 steps) on 16 vCPUs, summing to 66 min.", "r²SCAN single point, 22 runs (137 atoms, spin-polarised): from 69 s (2×2×2 k-mesh) to 3.5 min (12 k-points) on 16 vCPUs, summing to 41 min.", "r²SCAN single point, 2 runs (23 atoms): 15 s (48 k-points) and 19 s (72 k-points) on 4 vCPUs (AMD EPYC).", "Together these used 30 vCPU-hours.", "Its runs, timed or not, include those on the perfect crystal, but not any shared ones behind its element's energy."]}}